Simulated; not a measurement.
{"formula": "ScFe3Si2", "space_group": "P6/mmm", "property": "electric field gradients and quadrupole couplings", "method": {"name": "r²SCAN", "program": "dft", "known_error": "In our tests on 74 crystals, none a known magnet or with a U, 83 quadrupole couplings lay typically 10% from the measured ones, but small ones can be far off, and in four salts with nearly degenerate d orbitals Fe's Mössbauer splittings were mostly 1.6 to 3 times too large."}, "notes": ["The gradients are for atoms at rest. Vzz is the tensor's principal value of largest size. A coupling is the size of eQVzz/h, for the isotope's tabulated quadrupole moment Q (Stone, IAEA, INDC(NDS)-0833, 2021).", "The gradients are those of the magnetic state, whose order, uneven filling of the orbitals or slight distortion can give a site a gradient or an asymmetry that the structure's symmetry forbids. Where it makes a site's atoms differ, the largest is given. An NQR line leaves out the hyperfine field of that order, which would split it.", "The remaining notes are on the crystal's structure and ground state.", "r²SCAN puts the magnetic metals Cr, Fe and Co too low in energy beside many of their compounds, so one that has been made can seem unstable, most of all where that element is among its competing phases.", "r²SCAN can give a metal moments that are too large, or that the real one lacks, and can choose the wrong order."], "caution": "Some of these results are doubtful; see the notes after them.", "structure": {"cell": {"a": 4.954, "c": 3.79}, "sites": [["Sc", "1a", 0, 0, 0], ["Fe", "3g", 0.5, 0, 0.5], ["Si", "2c", "1/3", "2/3", 0]], "relaxed_in": "r²SCAN", "starting_structure": "a calculated one from the Alexandria database"}, "values": {"sites": {"Sc": {"Vzz_1e21_V_per_m2": 0.53, "asymmetry": 0.0, "Vzz_axis": "along c", "isotope": "45Sc", "quadrupole_coupling_size_MHz": 2.82, "highest_NQR_line_MHz": 0.604}, "Fe": {"Vzz_1e21_V_per_m2": -3.15, "asymmetry": 0.41}, "Si": {"Vzz_1e21_V_per_m2": -5.31, "asymmetry": 0.0}}}, "ground_state": {"method": "r²SCAN", "program": "dft", "energy_above_hull_meV_per_atom": 5, "magnetic_order": "antiferromagnetic"}, "notes_on_the_results": {"notes": ["At Fe and Si, a coarser mesh of k-points may change the gradient by up to a quarter, or by 0.04 × 10²¹ V/m² where it is small."]}, "run_times": {"this_property": ["r²SCAN single point with electric field gradients, 2 runs (12 atoms, spin-polarised): 14 s (700 k-points) and 16 s (1,521 k-points) on 16 vCPUs (AMD EPYC)."]}}